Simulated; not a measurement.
{"formula": "LaMg11In", "space_group": "C2/m", "property": "plasma frequency and Fermi velocity", "method": {"name": "r²SCAN", "program": "The DFT code and BoltzTraP2 26.3.1", "known_error": "In our tests on 28 metals, its plasma frequencies missed the measured ones by 13% in the median and were mostly too high, most of all in the magnets Fe and FeSn, at 1.7 and 2.6 times the measured."}, "notes": ["BoltzTraP2 interpolated the bands from 4211 irreducible k-points. The sums over the Fermi surface are at 300 K, without spin–orbit coupling. The plasma frequency is Drude's, unscreened. All electrons are taken to have one mean free path λ, which isn't calculated. Correlations that make electrons heavier are left out."], "structure": {"cell": {"a": 5.89, "b": 14.6, "c": 7.804, "beta": 111.84}, "sites": [["La", "2a", 0, 0, 0], ["Mg", "2c", 0, 0, 0.5], ["Mg", "4e", 0.25, 0.25, 0], ["Mg", "8j", 0.1085, 0.3933, 0.2146], ["Mg", "8j", 0.1736, 0.1764, 0.3539], ["In", "2d", 0, 0.5, 0.5]], "relaxed_in": "r²SCAN", "starting_structure": "a calculated one from the Alexandria database"}, "values": {"plasma_frequency_eV": 4.29, "rms_fermi_velocity_1e5_m_per_s": 6.84, "resistivity_times_mean_free_path_1e-16_ohm_m2": 19.8, "lowest_plasma_frequency_eV": 3.66, "highest_plasma_frequency_eV": 5.34, "resistivity_times_mean_free_path_along_best_axis_1e-16_ohm_m2": 13.7, "resistivity_times_mean_free_path_along_worst_axis_1e-16_ohm_m2": 25.6}, "ground_state": {"method": "r²SCAN", "program": "dft", "energy_above_hull_meV_per_atom": 10, "magnetic_order": "none"}, "notes_on_the_results": {"notes": ["The plasma frequency is 5.34 eV at 3° from a and 3.66 across that direction, with a root mean square of 4.29. On their own k-mesh, these sums have 0.36 states per eV and atom at the Fermi level.", "The resistivity times λ is 13.7 × 10⁻¹⁶ Ω m² at 2° from a, 25.1 along b and 25.6 at 2° from the normal to the ab plane, with a harmonic mean of 19.8."]}, "run_times": {"this_property": ["r²SCAN single point with band energies, 10 runs (13 atoms, 192 k-points): from 11 s (bands at 223 k-points) to 57 s (bands at 2,105 k-points) on 16 vCPUs (AMD EPYC), summing to 4.6 min.", "BoltzTraP2, band interpolation and Boltzmann transport, 4 runs (13 atoms, 6 bands): from 6 s (77 irreducible k-points) to 13 s (1,525 irreducible k-points) on 4 vCPUs (AMD EPYC), summing to 37 s.", "BoltzTraP2, band interpolation and Boltzmann transport (13 atoms, 6 bands, 4,211 irreducible k-points): 40 s on 32 vCPUs (Intel Xeon).", "Together these used 98 vCPU-minutes."]}}